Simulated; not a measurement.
{"material": "amorphous Sb₃₃Si₂₅Te₃₁Se₁₁", "family": "selector and phase-change alloys", "design": {"base": "Sb", "second": "Se", "second_percent": 11, "third": "Si", "third_percent": 25, "fourth": "Te", "fourth_percent": 31}, "nominal_atomic_percent": {"Sb": 33.0, "Se": 11.0, "Si": 25.0, "Te": 31.0}, "method": "One cell of this glass, which learned potentials quenched from the melt and DFT then relaxed. One cell's values scatter about the glass's. The melts were cooled under a load, which was chosen to bring six trial glasses near their measured densities. So fast a quench leaves more disorder than a real glass has, and the composition may really crystallise or unmix. VASP then calculated the cells in r²SCAN+rVV10 at one k-point, without spin. A cell counts as relaxed if no force is over 0.15 eV/Å. A learned potential proposes how the ions follow a strain or a field, and directions in which it slides are pinned. That can leave one cell's modulus a fifth too high. The moduli are Voigt's averages, an upper bound. Neighbours are counted within 0.4 Å of the sum of their covalent radii but not across four-membered rings, and their means are over the atoms. The mean bond length averages each kind of bond's median. The formation energy is from the elements' crystals and molecules, whose runs had their own cutoff and k-meshes, with no correction. The electrons' responses are plain r²SCAN's. The spectrum is of independent electrons on a finer mesh, with the empty bands raised by HSE06's shift. Tauc's line is fitted where α is 100,000 to 400,000 per cm. The index is at 1550 nm, from that spectrum alone. The index leaves out the defects' absorption, below the Tauc gap or under 0.25 eV in r²SCAN. A nearly gapless cell's index can be a fifth from the others'.", "check_against_measurements": {"summary": "Against measurements on chalcogenide films and glasses, this method's mean error, and its root-mean-square error in a change, were: density 3% low and 4% (32 cases, and 1 with no value); Young's modulus 14% low and 20% (32 cases); index 7% high and 11% (18 cases); dielectric constant κ 4% high and 24% (8 cases, and 2 with no value); Tauc gap 22% low and 29% (27 cases). Over amorphous materials of all sorts, they were 1% high and 2% for 50 bond lengths, and 1% high and 13% for 53 coordination numbers. Between like materials the Tauc gap did no better than predicting no change. There were too few cases to judge dielectric constant κ. No formation energy or thermal conductivity was compared.", "properties": {"density": {"bar": "met", "least_change_taken_as_resolved": "10%"}, "Young's modulus": {"bar": "missed, with an error in a change of 20%, against a bar of 13% and 44% for predicting no change", "least_change_taken_as_resolved": "22%"}, "refractive index": {"bar": "missed, with an error in a change of 11%, against a bar of 3.5% and 22% for predicting no change", "least_change_taken_as_resolved": "13%"}, "mean bond length": {"bar": "missed, with an error in a change of 2.7% among films, against a bar of 2% and 22% for predicting no change", "least_change_taken_as_resolved": "4%"}, "mean coordination number": {"bar": "missed, with an error in a change of 13% (15% among films), against a bar of 10% and 69% for predicting no change", "least_change_taken_as_resolved": "17%"}}, "failed": {"Tauc gap, between like materials": "an error in a change of 29%, against a bar of 9% and 24% for predicting no change"}}, "atoms_in_the_cell": {"Sb": 34, "Se": 11, "Si": 26, "Te": 32}, "density_g_per_cm3": 4.96, "youngs_modulus_gpa": 29.073, "mean_coordination": 2.893, "mean_bond_length_angstrom": 2.655, "formation_energy_ev_per_atom": 0.005, "bulk_modulus_gpa": 20.529, "shear_modulus_gpa": 11.5, "failures": [], "structure_from_the_learned_potential": {"cubic_cell_side_angstrom": 14.778, "positions_angstrom": {"Sb": [[10.196, 6.732, 7.067], [10.841, 13.873, 11.522], [7.564, 7.088, 5.892], [1.245, 3.822, 7.897], [11.11, 8.463, 4.004], [12.562, 2.758, 13.658], [0.268, 12.263, 10.073], [6.581, 1.094, 10.996], [13.152, 6.116, 9.702], [13.143, 3.97, 7.724], [12.79, 12.352, 7.724], [14.172, 1.829, 3.114], [9.894, 9.101, 8.79], [9.993, 10.411, 0.518], [12.427, 4.642, 3.131], [3.706, 8.893, 1.943], [2.537, 14.433, 13.141], [14.696, 12.829, 4.162], [2.777, 6.672, 5.412], [12.567, 10.008, 9.535], [8.099, 11.902, 8.773], [9.163, 2.781, 8.173], [1.976, 5.645, 2.031], [9.811, 7.694, 14.508], [13.406, 0.126, 5.826], [10.804, 5.297, 11.158], [0.181, 2.764, 0.39], [4.411, 8.093, 9.9], [7.889, 4.749, 4.117], [1.264, 8.088, 3.379], [7.938, 9.807, 2.512], [0.615, 14.347, 1.773], [1.392, 11.765, 12.732], [6.546, 14.346, 8.451]], "Se": [[3.44, 12.827, 6.046], [5.046, 9.674, 4.316], [14.604, 5.035, 11.612], [6.316, 2.99, 5.268], [4.23, 6.014, 8.281], [12.53, 2.005, 9.341], [8.558, 14.179, 14.137], [3.017, 3.597, 11.589], [4.232, 3.093, 0.326], [7.511, 4.236, 14.698], [7.377, 6.004, 9.855]], "Si": [[5.379, 12.252, 11.629], [14.457, 1.466, 10.455], [4.956, 13.595, 13.524], [12.068, 9.924, 2.034], [5.569, 12.615, 0.78], [9.375, 5.242, 9.011], [4.796, 11.894, 4.444], [1.043, 14.657, 9.459], [8.392, 12.287, 3.087], [3.936, 12.745, 2.432], [6.425, 5.71, 7.822], [5.42, 5.061, 0.413], [6.604, 0.462, 13.506], [1.875, 8.623, 9.434], [12.537, 12.079, 2.828], [10.565, 12.525, 3.964], [3.073, 14.753, 10.594], [6.369, 2.252, 0.27], [3.711, 11.666, 8.016], [11.895, 0.839, 2.323], [1.608, 10.734, 8.47], [4.173, 2.011, 10.415], [4.551, 13.187, 9.64], [7.545, 13.723, 1.388], [0.975, 3.44, 10.493], [6.701, 3.437, 7.439]], "Te": [[0.899, 6.984, 7.669], [8.881, 2.514, 11.128], [2.107, 11.339, 1.452], [6.224, 10.22, 0.249], [13.343, 6.819, 4.741], [12.064, 13.584, 0.817], [7.734, 11.362, 11.513], [11.656, 11.255, 11.949], [10.537, 0.25, 4.427], [6.983, 13.048, 5.074], [3.804, 10.37, 12.21], [12.325, 8.014, 13.297], [9.748, 7.92, 11.37], [3.152, 0.327, 2.764], [0.412, 8.69, 11.417], [10.213, 6.362, 2.229], [2.531, 7.518, 14.249], [14.757, 10.389, 6.588], [5.186, 6.193, 2.64], [6.989, 1.17, 2.461], [4.443, 2.344, 7.948], [1.532, 4.278, 4.604], [5.501, 9.874, 7.942], [10.621, 2.534, 0.989], [1.276, 0.776, 7.104], [13.958, 8.949, 0.701], [5.0, 6.7, 13.339], [13.5, 0.232, 12.483], [14.093, 5.429, 0.774], [10.291, 3.802, 5.305], [10.795, 11.075, 6.021], [10.299, 13.876, 8.779]]}}, "structure_relaxed_by_dft": {"cubic_cell_side_angstrom": 14.87, "positions_angstrom": {"Sb": [[10.108, 6.78, 7.139], [11.077, 13.633, 11.772], [7.476, 7.078, 5.987], [1.19, 3.899, 8.046], [11.083, 8.63, 4.085], [12.164, 1.993, 14.075], [0.255, 12.383, 9.868], [6.642, 1.187, 11.075], [13.319, 6.161, 9.967], [13.177, 4.012, 7.971], [12.686, 12.064, 7.728], [14.113, 1.953, 3.761], [9.589, 9.066, 8.907], [10.294, 10.502, 0.448], [12.462, 4.84, 3.354], [3.649, 9.061, 1.838], [2.523, 14.478, 13.097], [14.767, 12.993, 4.296], [2.991, 6.89, 5.538], [12.388, 9.704, 9.394], [8.162, 12.035, 8.902], [9.22, 2.757, 8.181], [2.19, 5.497, 2.1], [10.171, 7.765, 14.523], [13.514, 0.208, 6.003], [10.834, 5.377, 11.267], [0.028, 2.408, 14.739], [4.477, 8.264, 9.802], [7.867, 4.794, 4.148], [1.433, 7.968, 3.34], [8.112, 9.939, 2.315], [0.492, 0.137, 1.846], [1.323, 11.807, 12.561], [6.63, 14.492, 8.612]], "Se": [[3.631, 13.141, 6.074], [4.95, 9.873, 4.28], [14.61, 4.884, 11.88], [6.326, 2.969, 5.221], [4.198, 6.027, 8.377], [12.654, 1.956, 9.523], [8.578, 14.421, 14.177], [3.057, 3.588, 11.689], [4.28, 3.263, 0.369], [7.57, 4.241, 14.62], [7.332, 5.788, 9.955]], "Si": [[5.395, 12.27, 11.7], [14.635, 1.369, 10.515], [4.952, 13.671, 13.548], [12.241, 10.075, 2.162], [5.569, 12.72, 0.73], [9.393, 5.196, 9.1], [4.775, 12.086, 4.336], [1.144, 14.767, 9.366], [8.499, 12.423, 2.946], [3.847, 12.921, 2.327], [6.388, 5.648, 7.898], [5.535, 5.205, 0.28], [6.557, 0.489, 13.555], [1.917, 8.801, 9.312], [12.639, 12.291, 2.898], [10.614, 12.664, 3.989], [3.142, 14.83, 10.575], [6.361, 2.316, 0.189], [3.831, 11.826, 7.955], [11.846, 1.051, 2.747], [1.701, 10.915, 8.276], [4.2, 2.041, 10.459], [4.627, 13.237, 9.698], [7.557, 13.853, 1.3], [0.968, 3.393, 10.675], [6.713, 3.41, 7.399]], "Te": [[0.919, 7.142, 7.615], [9.07, 2.372, 11.215], [1.942, 11.542, 1.425], [6.341, 10.373, 0.13], [13.274, 7.177, 5.018], [12.141, 14.116, 0.959], [7.772, 11.386, 11.631], [11.932, 10.979, 11.911], [10.463, 0.211, 4.748], [7.019, 13.164, 4.885], [3.776, 10.401, 12.245], [12.764, 7.794, 13.57], [9.539, 7.903, 11.514], [3.228, 0.516, 2.544], [0.528, 8.776, 11.34], [10.273, 6.469, 2.295], [2.46, 7.409, 14.39], [0.265, 10.553, 6.189], [5.45, 6.471, 2.454], [6.976, 1.197, 2.385], [4.463, 2.341, 7.976], [2.024, 4.362, 4.843], [5.616, 10.007, 7.796], [10.701, 2.943, 1.535], [1.35, 0.897, 7.026], [14.066, 8.62, 1.075], [4.899, 6.741, 13.262], [13.781, 14.7, 12.365], [14.373, 4.948, 1.014], [10.24, 3.82, 5.428], [10.437, 11.216, 6.067], [10.588, 13.796, 9.018]]}}, "run_times": ["melt and quench on a learned NEP in LAMMPS, and an anneal on PET-MAD-S 1.6, 6 runs (97 to 103 atoms): 839 to 1,504 s each on 4 vCPUs (AMD EPYC, Intel Xeon).", "r²SCAN+rVV10 relaxation in VASP, 6 runs (97 to 103 atoms): 570 to 1,924 s each on 16 vCPUs (AMD EPYC, Intel Xeon).", "r²SCAN response to a field in VASP, 4 runs (97 to 103 atoms): 1,988 to 3,766 s each on 16 vCPUs (AMD EPYC, Intel Xeon).", "r²SCAN+rVV10 force constants in VASP, 3 runs (97 to 103 atoms): 415 to 897 s each on 16 vCPUs (AMD EPYC, Intel Xeon).", "r²SCAN+rVV10 elastic constants in VASP, 5 runs (97 to 103 atoms): 547 to 1,799 s each on 16 vCPUs (AMD EPYC, Intel Xeon).", "HSE06 levels in VASP, 4 runs (97 to 103 atoms): 178 to 232 s each on 16 vCPUs (AMD EPYC, Intel Xeon).", "r²SCAN optical spectrum in VASP, 4 runs (97 to 103 atoms): 419 to 890 s each on 16 vCPUs (AMD EPYC)."]}